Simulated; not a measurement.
{"formula": "C18H15NO3", "space_group": "P-1", "property": "Bader charges", "method": {"name": "r²SCAN+rVV10, with Bader's analysis of the density", "program": "our DFT code", "known_error": "In our tests on over 100 crystals, our DFT code's and VASP's mean charges of an element differed by 0.01 e in the median, and by about 0.3 e at most, in perchlorates, where our DFT code's match a calculation with all the electrons."}, "notes": ["Sites are numbered by element in the order of the structure's list, and are given only where an element's atoms differ by 0.05 e or more.", "A Bader charge is not an oxidation state: in a salt it's usually smaller, and in an alloy it also counts how the atoms share the space.", "Our own script averages the atoms' charges, and gives any maximum of the density on a bond between two like atoms of a non-metal or metalloid to those atoms.", "The remaining notes are on the crystal's structure and ground state.", "In a crystal of molecules, the gap in r²SCAN+rVV10 was typically 35 to 45% narrower than by G₀W₀ in our tests."], "caution": "The crystal's structure or ground state is in some doubt; see the notes after the results.", "values": {"mean_charges_e": {"C": 0.23, "H": 0.05, "O": -1.2, "N": -1.29}, "charges_of_unlike_sites_e": {"C1": 1.01, "C2": 1.16, "C3": 0.01, "C4": -0.01, "C5": 0.59, "C6": 0.0, "C7": -0.03, "C8": -0.01, "C9": 0.45, "C10": -0.01, "C11": -0.01, "C12": 0.01, "C13": -0.02, "C14": 0.1, "C15": 1.0, "C16": -0.03, "C17": -0.04, "C18": -0.04, "H1": 0.05, "H2": 0.08, "H3": 0.06, "H4": 0.12, "H5": 0.01, "H6": 0.06, "H7": 0.05, "H8": 0.03, "H9": 0.09, "H10": 0.02, "H11": 0.11, "H12": 0.0, "H13": 0.01, "H14": 0.0, "H15": 0.05}, "mean_basin_volumes_Å3": {"C": 8.8, "H": 6.7, "O": 16.6, "N": 17.4}}, "structure": {"cell": {"a": 6.954, "b": 10.618, "c": 10.543, "alpha": 60.77, "beta": 86.33, "gamma": 76.82}, "sites": [["C", "2i", 0.0045, 0.1581, 0.1776], ["C", "2i", 0.0424, 0.686, 0.701], ["C", "2i", 0.0447, 0.1814, 0.298], ["C", "2i", 0.1174, 0.7125, 0.9434], ["C", "2i", 0.1041, 0.2379, 0.5191], ["C", "2i", 0.1337, 0.2671, 0.6404], ["C", "2i", 0.1613, 0.7142, 0.0703], ["C", "2i", 0.1697, 0.0742, 0.4172], ["C", "2i", 0.1885, 0.582, 0.9358], ["C", "2i", 0.2036, 0.1019, 0.5282], ["C", "2i", 0.2676, 0.5885, 0.1868], ["C", "2i", 0.2961, 0.4549, 0.0526], ["C", "2i", 0.3342, 0.4589, 0.1776], ["C", "2i", 0.3439, 0.196, 0.713], ["C", "2i", 0.3405, 0.9897, 0.6532], ["C", "2i", 0.3563, 0.2174, 0.845], ["C", "2i", 0.387, 0.0297, 0.7644], ["C", "2i", 0.4955, 0.2672, 0.6051], ["H", "2i", 0.0284, 0.2184, 0.7223], ["H", "2i", 0.1077, 0.8171, 0.0732], ["H", "2i", 0.0965, 0.3863, 0.602], ["H", "2i", 0.2406, 0.9696, 0.4224], ["H", "2i", 0.2531, 0.1643, 0.9259], ["H", "2i", 0.2992, 0.5895, 0.2855], ["H", "2i", 0.2945, 0.9775, 0.8556], ["H", "2i", 0.3217, 0.3351, 0.8127], ["H", "2i", 0.3513, 0.3555, 0.0437], ["H", "2i", 0.3556, 0.781, 0.3422], ["H", "2i", 0.4182, 0.3594, 0.2678], ["H", "2i", 0.4619, 0.3864, 0.5663], ["H", "2i", 0.4971, 0.2508, 0.5104], ["H", "2i", 0.5056, 0.1681, 0.8967], ["H", "2i", 0.459, 0.0241, 0.1948], ["O", "2i", 0.0699, 0.0393, 0.1787], ["O", "2i", 0.1588, 0.5717, 0.8145], ["O", "2i", 0.4098, 0.8663, 0.6674], ["N", "2i", 0.0186, 0.6585, 0.5939]], "relaxed_in": "r²SCAN+rVV10", "starting_structure": "a measured one from the Crystallography Open Database"}, "ground_state": {"method": "r²SCAN+rVV10", "program": "our DFT code", "energy_above_hull_meV_per_atom": 179, "magnetic_order": "none"}, "notes_on_the_results": {"notes": ["The remaining notes are on the crystal's structure and ground state.", "Its volume ends 7% smaller and its cell's a ends 7% shorter than in the measured structure from which it began. The calculation leaves out thermal and zero-point expansion."]}, "run_times": {"this_property": ["Our DFT code, r²SCAN+rVV10 single point with Bader charges (74 atoms, 72 k-points): 1.7 min on 16 vCPUs (Intel Xeon)."]}}